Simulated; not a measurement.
{"material": "amorphous SiO₂/largely crystalline HfO₂ with an oxide layer of 50% B and 50% Zr", "family": "dipole layers between amorphous silica and largely crystalline hafnia", "design": {"dopant": "B", "codopant": "Zr", "share": 50}, "added_cations_1e14_per_cm2": {"B": 3.63, "Zr": 3.63}, "method": "Learned potentials made this structure. NEP89 quenched the two films, and PET-MAD relaxed them, and then, with every mass set to 25 u, melted the middle of the stack at 5000 K, held it at 3200 K for 4.5 ps, cooled it to 1400 K in 9 ps and then to 100 K, and relaxed it. r²SCAN at 500 eV (PAW, Γ point, dipole correction) then relaxed it for up to 12 steps, towards 0.12 eV/Å. Atoms tagged 0 stayed where the potentials put them, and those tagged 2 moved as one body. The undoped stacks' and crystalline oxides' values were calculated beforehand in the DFT code, with the same PAW files. A threshold shift is the vacuum step of a blank, which is the same stack with a layer of HfO₂, less this stack's.", "check_against_measurements": "This method missed its check: for six elements, differences between mean shifts were 0.32 V off, where 0.25 was allowed and predicting no change gives 0.44. That supports a large change's direction, and not its size. The other quantities are unchecked. No measured shift was compared for B. No measured shift was compared for Zr.", "limits": "There is no silicon channel, gate metal or fixed charge, and the layer was put at the interface by hand. The potentials have no explicit long-range electrostatics. PET-MAD's energies favour large dipoles more than r²SCAN's do, so it probably exaggerates differences between layers. The slab's free faces can set its gap. The melt's height is fixed by an assumed volume for each oxide, which the added thickness mostly repeats.", "note": "This is one small glass. Its step scatters from glass to glass by 0.6 to 1.2 V, depending on the layer, so only the mean of many is a prediction. A state's shares are as the DFT code divides it among the atoms, and another division would give other shares.", "zero_of_the_shifts": "The blank only adds HfO₂ to HfO₂, which should shift nothing, yet its vacuum step lies 0.26 ± 0.05 V from that of the stack with no layer, for an unknown cause. So the zero of these shifts is unsure by about that much, and those from the blank were mostly more negative than the measured ones. This layer's mean shift is negative from the blank and positive from the stack with no layer, so the calculation doesn't show which way it moves a threshold.", "threshold_shift_of_all_cells_V": {"mean": -0.126, "standard_error": 0.064, "cells": 127, "mean_from_the_stack_with_no_layer": 0.138}, "r2SCAN": {"vacuum_step_hafnia_less_silica_eV": -2.92, "slab_gap_eV": 3.35, "highest_filled_state_shares": {"Si": 0.03, "O": 0.96, "Hf": 0.0, "Zr": 0.01, "B": 0.01}, "lowest_empty_state_shares": {"Si": 0.0, "O": 0.44, "Hf": 0.53, "Zr": 0.02, "B": 0.0}, "threshold_shift_V": 1.226, "largest_force_left_eV_per_angstrom": 0.107, "dopants": {"B": {"effective_coordination_number": 2.97, "oxygen_bond_angstrom": 1.372, "share_of_its_oxygens_on_Si": 0.5, "share_of_its_oxygens_on_Hf": 0.33}, "Zr": {"effective_coordination_number": 4.4, "oxygen_bond_angstrom": 2.045, "share_of_its_oxygens_on_Si": 0.41, "share_of_its_oxygens_on_Hf": 0.47}}, "Si_O_Si_bridges": 41, "oxygens_on_one_Si": 14, "O_O_bonds": 0}, "structure_from_the_learned_potentials": {"cell_angstrom": [10.5, 10.5, 29.0], "elements": "Si O O O O O Si O O O O O Si Si O Si O O O Si O O O Si O Si Si Si O O Si Si O Si Si Si O O O Si Si O Si O O Si O O O O O Si O Si O O O O Si O Si O Si O O O O O O O O O O O O O O O Hf Hf O O O O O Hf Hf Hf Hf O O O O O O O Hf O Hf Hf O Hf O Hf Hf O O O O O Hf O O O O O O Hf O O O Hf O O Hf Hf O Hf O O Hf O Hf Hf O Hf O O O O O O Hf Hf O O O O Zr B O O O O B Zr Zr O O O O O B Zr B O", "tags": "1101111100111111100001001000011101100010000010000010101010100010111001111112221212212121112122112122222122211121121221121211111222122122111222111111111111111111111111", "positions_angstrom": [[8.123, 0.125, 12.632], [0.461, 6.755, 14.489], [5.498, 1.942, 7.795], [5.274, 8.864, 11.859], [7.237, 1.44, 13.003], [3.389, 7.848, 10.289], [2.517, 6.736, 9.471], [9.659, 0.668, 12.496], [8.62, 5.064, 6.695], [3.021, 6.167, 8.001], [1.298, 3.279, 16.49], [7.7, 4.441, 11.798], [6.26, 9.481, 10.679], [9.116, 4.35, 12.556], [3.186, 3.589, 12.042], [5.804, 1.866, 13.641], [5.277, 5.089, 10.901], [2.45, 4.68, 5.792], [6.457, 4.384, 8.024], [3.416, 8.642, 6.256], [3.221, 0.674, 7.435], [7.672, 5.828, 9.518], [1.993, 8.897, 7.052], [6.089, 3.212, 6.972], [3.915, 3.961, 15.312], [8.752, 9.887, 7.317], [2.376, 6.126, 6.486], [6.188, 8.374, 7.807], [5.011, 3.895, 5.969], [3.672, 1.925, 9.906], [3.748, 5.04, 11.549], [4.239, 0.942, 11.052], [9.232, 0.253, 6.018], [6.873, 5.597, 10.978], [2.607, 3.021, 15.419], [0.744, 7.982, 7.578], [3.233, 3.182, 7.788], [9.786, 8.64, 7.49], [1.087, 7.465, 9.102], [7.53, 5.58, 7.811], [8.826, 3.444, 6.596], [0.48, 1.343, 7.635], [0.002, 1.269, 6.075], [3.533, 9.895, 5.226], [2.614, 5.451, 10.438], [3.462, 3.5, 6.188], [7.404, 2.807, 6.125], [4.726, 8.61, 7.189], [8.807, 0.345, 8.636], [3.287, 2.171, 5.281], [5.826, 3.458, 14.018], [3.953, 1.818, 8.336], [7.713, 9.909, 11.216], [2.821, 0.724, 5.828], [1.6, 1.822, 12.094], [9.991, 2.781, 5.668], [5.538, 0.363, 10.256], [9.069, 2.975, 8.138], [3.607, 8.758, 11.635], [6.768, 6.92, 7.389], [9.789, 1.638, 8.695], [0.836, 6.633, 6.648], [0.041, 1.77, 11.685], [7.237, 9.408, 7.143], [2.932, 8.394, 13.024], [10.481, 1.543, 10.107], [9.999, 3.267, 11.804], [3.229, 7.18, 5.575], [1.272, 0.677, 5.314], [9.122, 3.886, 14.12], [4.683, 1.531, 12.491], [6.263, 8.497, 9.409], [0.94, 9.015, 19.385], [8.917, 5.469, 20.108], [8.954, 1.915, 20.102], [10.096, 5.392, 23.725], [2.039, 5.398, 23.764], [7.607, 3.65, 21.956], [2.299, 1.931, 18.029], [0.891, 0.143, 23.345], [8.442, 0.15, 18.27], [10.133, 3.642, 21.768], [2.04, 8.892, 23.765], [1.054, 7.151, 17.456], [4.84, 5.404, 23.706], [10.084, 0.164, 19.578], [3.471, 8.897, 22.23], [0.033, 3.875, 19.815], [0.008, 7.252, 19.66], [3.959, 8.864, 20.152], [4.842, 1.903, 23.708], [8.927, 8.925, 20.103], [10.133, 7.144, 21.768], [4.882, 7.149, 21.748], [1.066, 2.243, 19.618], [5.709, 9.651, 17.905], [8.724, 5.4, 22.252], [3.329, 7.154, 18.073], [8.723, 1.9, 22.252], [0.891, 7.145, 23.347], [7.609, 7.152, 21.957], [6.132, 0.152, 23.34], [4.84, 8.901, 23.704], [1.493, 9.296, 17.316], [0.892, 3.644, 23.347], [2.353, 0.144, 21.946], [4.88, 3.647, 21.752], [5.424, 5.76, 14.757], [2.676, 6.191, 16.0], [1.039, 5.538, 19.709], [6.133, 3.651, 23.339], [8.278, 2.276, 16.423], [8.887, 5.389, 16.487], [7.28, 5.402, 23.769], [3.643, 1.812, 20.087], [2.355, 3.647, 21.95], [10.096, 8.9, 23.724], [7.588, 8.798, 18.06], [6.045, 1.639, 19.186], [2.042, 1.893, 23.764], [9.301, 3.711, 18.237], [6.133, 7.152, 23.337], [4.079, 5.312, 20.11], [1.851, 3.112, 13.996], [4.649, 7.091, 19.514], [7.988, 5.489, 18.316], [3.316, 0.113, 18.036], [3.472, 1.896, 22.233], [7.283, 1.903, 23.774], [7.605, 0.153, 21.958], [4.86, 3.473, 19.524], [7.28, 8.903, 23.77], [3.471, 5.399, 22.232], [4.697, 0.141, 19.53], [2.352, 7.147, 21.945], [8.723, 8.902, 22.251], [6.54, 7.022, 18.784], [2.863, 9.035, 15.858], [3.614, 3.432, 18.082], [4.88, 0.15, 21.751], [10.1, 1.894, 23.721], [10.131, 0.14, 21.765], [9.688, 7.37, 16.014], [7.835, 2.138, 18.35], [8.714, 6.888, 14.188], [3.16, 10.259, 11.222], [9.96, 5.757, 12.496], [6.625, 4.03, 18.58], [9.645, 3.572, 15.958], [2.377, 6.726, 17.174], [10.421, 9.163, 16.209], [5.185, 8.465, 14.903], [6.931, 6.869, 12.023], [9.133, 7.289, 18.167], [9.952, 6.482, 13.641], [6.871, 7.713, 13.848], [4.518, 10.118, 16.057], [5.472, 0.923, 14.933], [0.669, 0.572, 17.858], [3.676, 5.958, 12.854], [7.739, 8.179, 16.235], [3.003, 1.537, 16.002], [2.235, 2.88, 12.69], [3.589, 7.119, 14.467], [5.071, 4.427, 14.681], [7.805, 9.445, 13.687]]}, "structure_after_r2SCAN": {"cell_angstrom": [10.5, 10.5, 29.0], "elements": "Si O O O O O Si O O O O O Si Si O Si O O O Si O O O Si O Si Si Si O O Si Si O Si Si Si O O O Si Si O Si O O Si O O O O O Si O Si O O O O Si O Si O Si O O O O O O O O O O O O O O O Hf Hf O O O O O Hf Hf Hf Hf O O O O O O O Hf O Hf Hf O Hf O Hf Hf O O O O O Hf O O O O O O Hf O O O Hf O O Hf Hf O Hf O O Hf O Hf Hf O Hf O O O O O O Hf Hf O O O O Zr B O O O O B Zr Zr O O O O O B Zr B O", "tags": "1101111100111111100001001000011101100010000010000010101010100010111001111112221212212121112122112122222122211121121221121211111222122122111222111111111111111111111111", "positions_angstrom": [[8.321, 0.048, 12.551], [0.759, 6.555, 14.366], [5.498, 1.942, 7.795], [5.423, 8.818, 11.835], [7.454, 1.399, 12.836], [3.471, 7.874, 10.244], [2.558, 6.766, 9.456], [9.871, 0.542, 12.449], [8.62, 5.064, 6.695], [3.021, 6.167, 8.001], [1.656, 3.364, 16.412], [7.861, 4.387, 11.69], [6.403, 9.458, 10.662], [9.27, 4.317, 12.46], [3.303, 3.585, 11.953], [6.068, 1.864, 13.535], [5.41, 5.05, 10.828], [2.45, 4.68, 5.792], [6.457, 4.384, 8.024], [3.416, 8.642, 6.256], [3.221, 0.674, 7.435], [7.777, 5.818, 9.472], [1.993, 8.897, 7.052], [6.089, 3.212, 6.972], [4.156, 3.991, 15.031], [8.752, 9.887, 7.317], [2.376, 6.126, 6.486], [6.188, 8.374, 7.807], [5.011, 3.895, 5.969], [3.782, 1.897, 9.916], [3.88, 5.029, 11.463], [4.418, 0.95, 11.048], [9.232, 0.253, 6.018], [7.002, 5.545, 10.911], [2.86, 3.066, 15.249], [0.744, 7.982, 7.578], [3.233, 3.182, 7.788], [9.786, 8.64, 7.49], [1.12, 7.487, 9.113], [7.53, 5.58, 7.811], [8.826, 3.444, 6.596], [0.48, 1.343, 7.635], [0.002, 1.269, 6.075], [3.533, 9.895, 5.226], [2.704, 5.485, 10.429], [3.462, 3.5, 6.188], [7.404, 2.807, 6.125], [4.726, 8.61, 7.189], [8.807, 0.345, 8.636], [3.287, 2.171, 5.281], [6.151, 3.448, 13.917], [3.953, 1.818, 8.336], [7.892, 9.786, 11.168], [2.821, 0.724, 5.828], [1.755, 1.786, 12.032], [9.991, 2.781, 5.668], [5.743, 0.384, 10.301], [9.069, 2.975, 8.138], [3.758, 8.742, 11.596], [6.768, 6.92, 7.389], [9.789, 1.638, 8.695], [0.836, 6.633, 6.648], [0.194, 1.688, 11.64], [7.237, 9.408, 7.143], [3.093, 8.356, 12.989], [10.544, 1.498, 10.073], [10.137, 3.167, 11.815], [3.229, 7.18, 5.575], [1.272, 0.677, 5.314], [9.265, 3.964, 14.05], [4.856, 1.582, 12.476], [6.296, 8.478, 9.404], [1.36, 9.073, 19.231], [9.374, 5.512, 19.963], [9.404, 1.971, 19.952], [10.576, 5.432, 23.566], [2.519, 5.438, 23.605], [8.087, 3.689, 21.797], [2.718, 1.985, 17.848], [1.371, 0.182, 23.186], [8.849, 0.185, 18.15], [10.614, 3.681, 21.609], [2.52, 8.931, 23.605], [1.448, 7.203, 17.368], [5.321, 5.444, 23.547], [10.506, 0.205, 19.42], [3.952, 8.936, 22.071], [0.472, 3.911, 19.638], [0.449, 7.288, 19.483], [4.4, 8.907, 20.004], [5.322, 1.943, 23.549], [9.374, 8.954, 19.96], [10.613, 7.183, 21.609], [5.362, 7.188, 21.588], [1.517, 2.292, 19.461], [6.113, 9.644, 17.769], [9.204, 5.439, 22.093], [3.743, 7.186, 17.949], [9.204, 1.939, 22.093], [1.372, 7.184, 23.188], [8.089, 7.191, 21.798], [6.612, 0.192, 23.181], [5.321, 8.941, 23.545], [1.834, 9.352, 17.14], [1.373, 3.683, 23.188], [2.833, 0.184, 21.787], [5.361, 3.687, 21.592], [5.734, 5.761, 14.584], [3.019, 6.17, 15.934], [1.479, 5.571, 19.544], [6.614, 3.69, 23.18], [8.686, 2.294, 16.291], [9.227, 5.429, 16.357], [7.761, 5.441, 23.61], [4.086, 1.854, 19.937], [2.836, 3.687, 21.79], [10.576, 8.94, 23.565], [8.004, 8.823, 17.905], [6.47, 1.666, 19.032], [2.523, 1.933, 23.605], [9.718, 3.754, 18.076], [6.614, 7.191, 23.177], [4.528, 5.349, 19.948], [1.961, 3.146, 13.904], [5.082, 7.134, 19.361], [8.4, 5.53, 18.2], [3.741, 0.167, 17.856], [3.953, 1.936, 22.073], [7.764, 1.943, 23.615], [8.086, 0.193, 21.799], [5.289, 3.503, 19.351], [7.761, 8.942, 23.611], [3.952, 5.438, 22.073], [5.114, 0.181, 19.353], [2.833, 7.186, 21.786], [9.204, 8.942, 22.092], [6.967, 7.056, 18.667], [3.2, 9.042, 15.73], [4.094, 3.435, 17.876], [5.36, 0.189, 21.592], [10.581, 1.933, 23.562], [10.612, 0.18, 21.606], [10.038, 7.36, 15.844], [8.258, 2.177, 18.212], [9.054, 6.964, 14.025], [3.353, 10.263, 11.247], [10.158, 5.694, 12.341], [7.063, 4.059, 18.468], [10.012, 3.618, 15.802], [2.76, 6.751, 17.092], [10.753, 9.159, 16.065], [5.481, 8.42, 14.823], [7.097, 6.806, 11.963], [9.539, 7.322, 18.02], [10.231, 6.403, 13.491], [7.134, 7.641, 13.765], [4.897, 10.073, 15.926], [5.803, 0.929, 14.849], [1.057, 0.63, 17.701], [3.896, 5.929, 12.78], [8.08, 8.143, 16.115], [3.272, 1.584, 15.814], [2.353, 2.88, 12.592], [3.858, 7.094, 14.365], [5.368, 4.432, 14.5], [7.975, 9.431, 13.653]]}, "run_times": ["melt and quench of 2 cells with the learned potential PET-MAD, 64 runs (166 atoms): 2,030 to 6,661 s each on 4 vCPUs (AMD EPYC, Intel Xeon).", "r²SCAN relaxation, 127 runs (166 atoms): 93 to 760 s each on 16 vCPUs (AMD EPYC, Intel Xeon).", "HSE06 single point, 4 runs (166 atoms): 392 to 608 s each on 16 vCPUs (AMD EPYC)."]}